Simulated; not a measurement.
{"formula": "Ra3USe7", "space_group": "Imm2", "property": "electric field gradients and quadrupole couplings", "method": {"name": "r²SCAN+rVV10", "program": "dft", "known_error": "In our tests on 74 crystals, none a known magnet or with a U, 83 quadrupole couplings lay typically 10% from the measured ones, but small ones can be far off, and in four salts with nearly degenerate d orbitals Fe's Mössbauer splittings were mostly 1.6 to 3 times too large."}, "notes": ["The gradients are for atoms at rest. Vzz is the tensor's principal value of largest size. A site's number counts its element's sites in the structure's order.", "Spin–orbit coupling is left out, which can move the gradients at and beside U. In our tests it moved some heavy elements' by next to nothing, and Bi's in Bi₂Se₃ by over half.", "We haven't compared a gradient at Ra1 and Ra2 with measurement, so the known error doesn't cover it.", "The gradients are those of the magnetic state, whose order, uneven filling of the orbitals or slight distortion can give a site a gradient or an asymmetry that the structure's symmetry forbids. Where it makes a site's atoms differ, the largest is given.", "The remaining notes are on the crystal's structure and ground state.", "Nearly all the compounds of Ra from which the hull is built are copies of like elements' compounds, so a missing competing phase is likelier than usual.", "A partly filled 5f shell has several states in r²SCAN, and a calculation can end in one that is up to 0.1 eV per atom above the lowest, with another gap and another ranking of the magnetic orders.", "The ground state's moments on uranium are the spins alone, without the orbital moments that spin–orbit coupling brings. The real moments on uranium, and their order, may be quite different, or they may vanish.", "r²SCAN puts the filled 5f levels of uranium too high and the empty ones too low, so the real gap may be much wider than r²SCAN's.", "r²SCAN+rVV10 can choose the wrong magnetic order, or give one to a crystal that really has none."], "caution": "Some of these results are doubtful; see the notes after them.", "structure": {"cell": {"a": 5.875, "b": 12.625, "c": 9.644}, "sites": [["Ra", "2a", 0, 0, 0], ["Ra", "4d", 0, 0.2577, 0.2942], ["U", "2b", 0, 0.5, 0.9139], ["Se", "2a", 0, 0, 0.3599], ["Se", "4c", 0.2969, 0, 0.6928], ["Se", "4d", 0, 0.2728, 0.9491], ["Se", "4d", 0, 0.4056, 0.6232]], "relaxed_in": "r²SCAN+rVV10", "starting_structure": "a guess, made by putting other elements into another crystal's structure, with its cell estimated from like compounds, by learned potentials and a fit to DFT's volumes"}, "values": {"sites": {"Ra1": {"Vzz_1e21_V_per_m2": -4.74, "asymmetry": 0.35, "Vzz_axis": "along a"}, "Ra2": {"Vzz_1e21_V_per_m2": 16.2, "asymmetry": 0.49, "Vzz_axis": "towards a neighbouring Se"}, "U": {"Vzz_1e21_V_per_m2": null}, "Se1": {"Vzz_1e21_V_per_m2": -4.77, "asymmetry": 0.92}, "Se2": {"Vzz_1e21_V_per_m2": 57.0, "asymmetry": 0.2}, "Se3": {"Vzz_1e21_V_per_m2": 4.79, "asymmetry": 0.52}, "Se4": {"Vzz_1e21_V_per_m2": 56.0, "asymmetry": 0.13}}}, "ground_state": {"method": "r²SCAN+rVV10", "program": "dft", "energy_above_hull_meV_per_atom": 18, "magnetic_order": "antiferromagnetic"}, "notes_on_the_results": {"notes": ["In 10²¹ V/m², Vzz comes out as +15.0 (asymmetry 0.43) at U. That isn't given as a value, since the f shell may be partly filled, and this calculation can't be relied on for which of its orbitals are filled.", "Where the asymmetry is near 1, Vzz's sign and axis say little.", "The remaining notes are on the crystal's structure and ground state.", "The ground state's band edges weren't searched for again with spin–orbit coupling, so its gap with that may be too wide."]}, "run_times": {"this_property": ["r²SCAN+rVV10 single point with electric field gradients (22 atoms, 80 k-points, spin-polarised): 6.0 min on 16 vCPUs (Intel Xeon)."]}}